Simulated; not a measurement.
{"formula": "Dy2Mn3Cu9P7", "space_group": "P-6", "property": "magnetic ground state among collinear orders", "method": {"name": "r²SCAN", "program": "our DFT code", "known_error": "On metals of V to Ni other than oxides and halides in our tests, it told rightly whether a magnet has a net moment or is an antiferromagnet in 82 of 96, made strong magnets' net moments 14% too large on average, and gave moments to 13 of 22 that have no magnetic order. Its competing phases and elements may have used any of our builds. Put on one zero, their energies agreed within 0.13 meV per atom in nine of ten, but about one magnetic run in fifty ended in another state."}, "notes": ["The moments are spins alone, and a site's is that within a sphere whose radius is about 0.4 of its atom's shortest bond.", "A label such as Cu1 counts that element's sites, in the structure's order.", "Dy is calculated as trivalent, with its 4f electrons held in the core, so their moment and levels are left out. Its PAW file is pslibrary's, regenerated with an added f projector that was set by agreement with VASP.", "Plain r²SCAN's moments in the antiferromagnetic metals that we tested were about right where the measured ones are large, but 1 to 2 μB too high where those are about 2 μB or less. Plain r²SCAN also gives moments, small or large, to many metals that have no magnetic order."], "caution": "Some of these results are doubtful; see the notes after them.", "values": {"magnetic_order_without_4f_moments": "antiferromagnetic", "kind_of_order_is_decided_in_this_method": false, "net_moment_without_4f_moments_μB_per_formula_unit": 0.0, "site_moments_without_4f_moments_μB": {"Mn": [3.92, -3.92, 3.85, -3.85], "Cu1": [0.03, -0.03], "Cu2": [0.04, -0.04], "Cu3": [0.05, -0.05, 0.0], "P1": [0.04, -0.04], "P3": [0.03, -0.03]}, "list_of_orders": [{"order": "the ground state's order (spins opposed in 2/3 of the Mn–Mn pairs at 3.26 Å, none at 3.78 Å and none at 6.31 Å)", "energy_meV_per_magnetic_atom": -152}, {"order": "spins opposed in 2/3 of the Mn–Mn pairs at 3.26 Å, none at 3.78 Å and 2/3 at 6.31 Å", "energy_meV_per_magnetic_atom": -150}, {"order": "spins opposed in none of the Mn–Mn pairs at 3.26 Å, all at 3.78 Å and 2/3 at 6.31 Å", "energy_meV_per_magnetic_atom": -136}, {"order": "spins opposed in none of the Mn–Mn pairs at 3.26 Å, all at 3.78 Å and none at 6.31 Å", "energy_meV_per_magnetic_atom": -128}, {"order": "parallel spins", "energy_meV_per_magnetic_atom": 0}]}, "structure": {"cell": {"a": 9.527, "c": 3.768}, "sites": [["Dy", "1a", 0, 0, 0], ["Dy", "1d", "1/3", "2/3", 0.5], ["Mn", "3j", 0.4458, 0.2048, 0], ["Cu", "3j", 0.0966, 0.7227, 0], ["Cu", "3k", 0.0456, 0.2861, 0.5], ["Cu", "3k", 0.4997, 0.4489, 0.5], ["P", "1f", "2/3", "1/3", 0.5], ["P", "3j", 0.0835, 0.461, 0], ["P", "3k", 0.2461, 0.2048, 0.5]], "relaxed_in": "r²SCAN", "starting_structure": "a measured one from the Crystallography Open Database"}, "ground_state": {"method": "r²SCAN", "program": "our DFT code", "energy_above_hull_meV_per_atom": 0}, "notes_on_the_results": {"notes": ["By their coarse meshes of k-points, the list's energies can be several meV off.", "The magnetic order is undecided, since the lowest states are too close to rank with confidence. One of them has a net moment of 4.8 μB per formula unit, and the values are for another. Spins are opposed in 2/3 of the Mn–Mn pairs at 3.17 Å and in none at 3.77 Å. The spins form (100) layers 2.7 to 5.5 Å apart, two up and two down.", "This is the lowest state found from eight collinear starts. The list's distances and energies, per Mn, are from rougher runs with fewer k-points, on the structure relaxed from parallel spins. With the two compared states relaxed and with the full k-points, this state lies 160 meV per Mn below parallel spins. The list leaves out further states, from −110 up.", "By our own fit to the orders' energies, the couplings compete. So a non-collinear order, which this search leaves out, is likely to be lower.", "In its magnetic order, a distortion shifts atoms by up to 0.03 Å, which is averaged out in the structure that is given.", "The ground state's bands, in r²SCAN, touch or overlap only slightly, and that functional can close a real gap."]}}